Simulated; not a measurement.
{"formula": "Sr2Zn2O2TeS", "space_group": "P3m1", "property": "effective masses", "method": {"name": "r²SCAN without spin–orbit coupling or phonons, as the bare bands' conductivity masses, averaged over each edge's carriers at 300 K", "program": "Our DFT code and BoltzTraP2 26.3.1", "known_error": "In our tests against HSE06 with spin–orbit coupling, r²SCAN's mean masses were 8% off for the electrons of 12 semiconductors and 13% off for the holes of nine, which were mostly too light."}, "notes": ["A carrier's mass is the harmonic mean over directions.", "The distance to the next band is the least at one k-point, among the states within 0.1 eV of the edge.", "Spin–orbit coupling on its heavy atoms can change the masses markedly.", "Values are capped at 50 mₑ. A heavier mass is only rough, and the interpolation's noise can make it far too light.", "The remaining notes are on the crystal's structure and ground state.", "The gap of an oxide of Zn, Cd, In or tetravalent Sn in r²SCAN is often half the real one.", "With spin–orbit coupling a gap in r²SCAN is usually too narrow, so it needn't be nearer the real one than the gap without."], "values": {"electron_mass_mₑ": 0.3, "electron_masses_by_direction_mₑ": {"in the ab plane": 0.23, "along c": 0.72}, "electron_density_of_states_mass_mₑ": 0.32, "effective_density_of_conduction_states_at_300_K_per_cm3": 4.5e+18, "conduction_bottom_at": "Γ", "distance_to_the_next_conduction_band_eV": 1.72, "hole_mass_mₑ": 0.64, "hole_masses_by_direction_mₑ": {"in the ab plane": 0.42, "along c": "over 50"}, "hole_density_of_states_mass_mₑ": 2.1, "effective_density_of_valence_states_at_300_K_per_cm3": 7.4e+19, "valence_top_at": "Γ", "distance_to_the_next_valence_band_eV": 0.0}, "structure": {"cell": {"a": 4.063, "c": 11.906}, "sites": [["Sr", "1a", 0, 0, 0], ["Sr", "1b", "1/3", "2/3", 0.4688], ["Zn", "1c", "2/3", "1/3", 0.2556], ["Zn", "1c", "2/3", "1/3", 0.7865], ["O", "1c", "2/3", "1/3", 0.4139], ["O", "1c", "2/3", "1/3", 0.9453], ["Te", "1a", 0, 0, 0.6895], ["S", "1b", "1/3", "2/3", 0.1912]], "relaxed_in": "r²SCAN", "starting_structure": "a calculated one from the Open Quantum Materials Database"}, "ground_state": {"method": "r²SCAN", "program": "our DFT code", "energy_above_hull_meV_per_atom": 26, "magnetic_order": "none"}, "repeats": [{"of": "a calculation of effective masses", "report": ["Carrier masses, on the structure that our DFT code relaxed, by BoltzTraP2 on VASP's bands in r²SCAN without spin–orbit coupling, whose gap is 1.12 eV. They are averaged over the carriers in all of a band edge's valleys at 300 K, with one relaxation time.", "Electrons, whose edge lies at Γ: 0.23 mₑ in the ab plane and 0.73 along c, with a harmonic mean of 0.30. Their density-of-states mass, with all bands and valleys, is 0.32 mₑ. At the edge's own wavevector, the next band lies 1.77 eV higher. Among the states within 0.1 eV of the edge, that vertical distance falls to about 1.74 eV.", "Holes, whose edge lies at Γ: 0.42 mₑ in the ab plane and 5500 along c, with a harmonic mean of 0.63. Their density-of-states mass, with all bands and valleys, is 2.07 mₑ. Two bands meet at the edge.", "A mass over 50 mₑ is only rough, and the interpolation's noise can make it far too light.", "Each run chooses its own uniform k-mesh, which here has 400 points, so part of any difference from another run may be the mesh's."], "run_times": {"this_calculation": ["BoltzTraP2, band interpolation and Boltzmann transport (8 atoms, 3 bands, 291 irreducible k-points): 25 s on 4 vCPUs (AMD EPYC)."]}}], "notes_on_the_results": {"notes": ["Holes, whose edge lies at Γ: 0.42 mₑ in the ab plane and 5700 along c, with a harmonic mean of 0.64. Their density-of-states mass, with all bands and valleys, is 2.06 mₑ. Two bands meet at the edge."]}, "run_times": {"this_property": ["Our DFT code, r²SCAN single point with band energies, 4 runs (8 atoms, 72 k-points): from 16 s (bands at 50 k-points) to 26 s (bands at 137 k-points) on 4 vCPUs (AMD EPYC), summing to 77 s.", "Our DFT code, r²SCAN single point with band energies, 2 runs (8 atoms, 72 k-points, bands at 320 k-points): 12 s each on 16 vCPUs (AMD EPYC).", "BoltzTraP2, band interpolation and Boltzmann transport (8 atoms, 3 bands, 291 irreducible k-points): 20 s on 4 vCPUs (AMD EPYC).", "Together these used 13 vCPU-minutes."]}}